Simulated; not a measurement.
{"formula": "Si0.933Ir0.067C", "space_group": "F-43m", "property": "random alloy", "of": {"alloy": "Si1-xIrxC", "x": 0.067}, "method": {"name": "r²SCAN on a special quasirandom cell of 60 atoms, at 0 K and without the entropy of mixing; the gap is HSE06's without spin–orbit coupling, from that cell's highest filled level to its lowest empty one", "program": "The DFT code, and icet 4.0 for the arrangement", "known_error": "In our tests on nine compounds of Pd, Pt or Ir without moments, none an oxide, fluoride or chloride, HSE06 missed the measured gap by 0.3 eV on average, either way."}, "notes": ["The gap is that of one small arrangement, whose outermost levels may lie on a few atoms, so it can differ in a larger cell.", "Si and Ir differ by an odd number of valence electrons. The cell has no spin and no defect to compensate that, where a real alloy may trap or compensate its carriers.", "In our tests two codes' mixing energies differed by up to 1.3 meV per atom, which here would be 0.04 eV in the interaction parameter.", "Spin–orbit coupling is left out, which may narrow the gap.", "The cell holds only 2 Ir atoms, so it is a rough stand-in for a random alloy.", "The distances are means over each shared site's 4 nearest atoms."], "values": {"band_gap_eV": 0.5, "mixing_energy_meV_per_atom": 83.9, "interaction_parameter_eV_per_shared_site": 2.696, "formation_energy_eV_per_atom": -0.164, "density_g_per_cm3": 4.03, "volume_Å3_per_atom": 10.52, "volume_above_vegards_law_percent": 0.6, "mean_nearest_neighbour_distances_Å": {"Si–C": 1.89, "Ir–C": 2.0}}, "structure": {"cell": {"a": 4.382}, "sites": [[{"Si": 0.933, "Ir": 0.067}, "4a", 0, 0, 0], ["C", "4c", 0.25, 0.25, 0.25]], "relaxed_in": "r²SCAN", "starting_structure": "one between the relaxed SiC and IrC, both begun in the structure of SiC, which is a measured one from the Crystallography Open Database"}, "ground_state": {"method": "r²SCAN", "program": "dft", "energy_above_hull_meV_per_atom": 144}, "notes_on_the_results": {"notes": ["Among measured and predicted phases the hull is of SiC (P6_3mc), Ir4Si5 (P2_1/m) and C, and lies 60 meV per atom below the end members in this structure, from which the mixing energy is taken.", "Neither end member was found to have moments, and the cell was calculated without spin. Another cell, which was started with parallel spins on Ir, gave a mixing energy of 83.9 meV per atom, at x = 0.0667.", "The structure is the supercell's average, in SiC's symmetry, and the atoms lie up to 0.13 Å from its sites. A learned potential took the relaxation's first steps, and DFT finished it.", "The formation energy is relative to diamond Si, fcc Ir and graphite."]}, "run_times": {"this_property": ["r²SCAN single point, 2 runs (2 atoms): 6 s (12×12×12 k-mesh) and 9 s (432 k-points, spin-polarised) on 4 vCPUs (Intel Xeon).", "r²SCAN relaxation (2 atoms, 432 k-points, 4 steps): 5 s on 4 vCPUs (Intel Xeon).", "r²SCAN single point with band energies, 4 runs (2 atoms, 432 k-points): from 3 s (bands at 4 k-points) to 6 s (bands at 23 k-points) on 4 vCPUs (Intel Xeon), summing to 19 s.", "The learned potential PET-MAD, first guess at the structure, which DFT may not use (2 atoms): 11 s on 4 vCPUs (AMD EPYC).", "r²SCAN single point, 5 runs (2 atoms): from 4 s to 8 s (both of those: 13×13×13 k-mesh, spin-polarised, light settings) on 4 vCPUs, summing to 30 s.", "r²SCAN single point, 2 runs (60 atoms, 378 k-points): 5.2 to 6.3 min each on 16 vCPUs (Intel Xeon).", "r²SCAN relaxation, 4 runs (2 atoms): from 4 s (11×11×11 k-mesh, 2 steps) to 18 s (20×20×20 k-mesh, 5 steps) on 4 vCPUs, summing to 37 s.", "r²SCAN relaxation, 3 runs (60 atoms, 80 k-points, 6 steps): from 2.1 min to 6.4 min (spin-polarised) on 16 vCPUs (Intel Xeon), summing to 13 min.", "r²SCAN single point with band energies (2 atoms, 12×12×12 k-mesh, bands at 256 k-points): 8 s on 4 vCPUs (Intel Xeon).", "r²SCAN single point with band energies, 3 runs (60 atoms, 48 k-points): from 53 s (bands at 15 k-points) to 3.2 min (bands at 156 k-points) on 16 vCPUs (Intel Xeon), summing to 5.4 min.", "The learned potential PET-OMat, relaxations of the shaken end members, with the choice of their supercell (60 atoms): 36 s on 4 vCPUs (AMD EPYC).", "icet and the learned potential PET-OMat, search for a special quasirandom structure, and its relaxation to start DFT from (60 atoms): 20 s on 4 vCPUs (Intel Xeon).", "HSE06 single point with band energies, 4 runs (60 atoms, 18 k-points): from 2.2 min (bands at 14 k-points) to 3.9 min (bands at 15 k-points) on 32 vCPUs (Intel Xeon), summing to 13 min.", "Together these used 15 vCPU-hours.", "Its runs, timed or not, include those on its pure end members."]}}